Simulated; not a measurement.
{"material": "amorphous SiO₂/largely crystalline HfO₂ with an oxide layer of 50% Dy and 50% W", "family": "dipole layers between amorphous silica and largely crystalline hafnia", "design": {"dopant": "Dy", "codopant": "W", "share": 50}, "added_cations_1e14_per_cm2": {"Dy": 3.63, "W": 3.63}, "method": "Learned potentials made this structure. NEP89 quenched the two films, and PET-MAD relaxed them, and then, with every mass set to 25 u, melted the middle of the stack at 5000 K, held it at 3200 K for 4.5 ps, cooled it to 1400 K in 9 ps and then to 100 K, and relaxed it. r²SCAN in our DFT code at 500 eV (PAW, Γ point, dipole correction) then relaxed it for up to 12 steps, towards 0.12 eV/Å. Atoms tagged 0 stayed where the potentials put them, and those tagged 2 moved as one body. The undoped stacks' and crystalline oxides' values were calculated beforehand in our DFT code, with the same PAW files. A threshold shift is the vacuum step of a blank, which is the same stack with a layer of HfO₂, less this stack's. The learned potential is poor for open 4f shells, so it melted Y in place of Dy, and only the DFT relaxation tells the two apart. There Dy is trivalent, with its 4f electrons held in the core, so their levels are left out of the gap.", "check_against_measurements": "This method missed its check: for six elements, differences between mean shifts were 0.32 V off, where 0.25 was allowed and predicting no change gives 0.44. That supports a large change's direction, and not its size. The other quantities are unchecked. Measured with Dy alone, in other stacks: about −0.25 V from a 1 nm cap, of which an unknown share reached the interface (Van Elshocht et al., Journal of Vacuum Science and Technology B 27, 209, 2009). No measured shift was compared for W.", "limits": "There is no silicon channel, gate metal or fixed charge, and the layer was put at the interface by hand. The potentials have no explicit long-range electrostatics. PET-MAD's energies favour large dipoles more than r²SCAN's do, so it probably exaggerates differences between layers. The slab's free faces can set its gap. The melt's height is fixed by an assumed volume for each oxide, which the added thickness mostly repeats.", "note": "This is one small glass. Its step scatters from glass to glass by 0.6 to 1.2 V, depending on the layer, so only the mean of many is a prediction. A state's shares are as our DFT code divides it among the atoms, and another division would give other shares.", "caution": "Some of these results are doubtful; see the notes after them.", "zero_of_the_shifts": "The blank only adds HfO₂ to HfO₂, which should shift nothing, yet its vacuum step lies 0.26 ± 0.05 V from that of the stack with no layer, for an unknown cause. So the zero of these shifts is unsure by about that much, and those from the blank were mostly more negative than the measured ones.", "threshold_shift_of_all_cells_V": {"mean": -0.297, "standard_error": 0.073, "cells": 128, "mean_from_the_stack_with_no_layer": -0.032}, "r2SCAN": {"vacuum_step_hafnia_less_silica_eV": -1.62, "slab_gap_eV": 3.556, "highest_filled_state_shares": {"O": 0.95, "Si": 0.03, "Hf": 0.0, "Dy": 0.02, "W": 0.0}, "lowest_empty_state_shares": {"O": 0.39, "Si": 0.0, "Hf": 0.03, "Dy": 0.02, "W": 0.55}, "threshold_shift_V": 1.073, "largest_force_left_eV_per_angstrom": 0.279, "dopants": {"Dy": {"effective_coordination_number": 6.01, "oxygen_bond_angstrom": 2.293, "share_of_its_oxygens_on_Si": 0.32, "share_of_its_oxygens_on_Hf": 0.59}, "W": {"effective_coordination_number": 4.36, "oxygen_bond_angstrom": 1.818, "share_of_its_oxygens_on_Si": 0.22, "share_of_its_oxygens_on_Hf": 0.39}}, "Si_O_Si_bridges": 43, "oxygens_on_one_Si": 10, "O_O_bonds": 0}, "structure_from_the_learned_potentials": {"cell_angstrom": [10.5, 10.5, 30.0], "elements": "O O Si Si O O O O O Si O O O Si Si Si O O Si O Si O O Si O Si O Si O O O O O O O Si Si O Si O Si Si Si O O O Si Si O Si O O O O Si O O Si O O O O O O Si O O O O O Si O Hf O O O O Hf Hf Hf O O O O O Hf O Hf O Hf O O O O Hf Hf O O Hf O O O Hf Hf Hf O O O O Hf O O Hf O O Hf Hf O O O O O O O O Hf O Hf O O O O Hf O O O Hf Hf O Hf O O Hf O O O Dy Dy O W Dy W O O O O O O Dy O O O W O W O O O O O", "tags": "01011100010100111110101100111011011000000010000101000001101110110101001122121222111121212111222212121112122211222112112212211112111212212221121211111111111111111111111111", "positions_angstrom": [[4.548, 9.423, 6.358], [9.85, 3.496, 9.414], [1.286, 8.733, 8.967], [0.571, 2.512, 9.866], [3.598, 1.708, 13.991], [3.777, 1.757, 11.185], [8.358, 1.677, 8.528], [8.595, 7.397, 7.822], [8.01, 4.345, 7.634], [4.689, 5.509, 10.138], [7.079, 8.586, 5.869], [0.245, 1.366, 10.943], [4.397, 6.359, 8.745], [4.321, 5.8, 7.249], [6.254, 9.987, 13.402], [3.614, 0.891, 12.571], [8.902, 8.753, 10.171], [8.081, 5.169, 12.524], [9.207, 6.021, 11.75], [0.946, 1.65, 8.51], [9.348, 7.43, 9.266], [2.76, 8.645, 8.28], [5.93, 1.523, 9.76], [3.525, 1.715, 15.666], [8.089, 6.135, 5.642], [7.242, 4.876, 6.289], [7.442, 9.569, 12.363], [4.481, 2.315, 9.823], [0.577, 5.37, 15.709], [6.336, 0.711, 5.386], [6.016, 9.063, 14.668], [3.77, 6.314, 11.197], [6.229, 2.314, 7.426], [5.695, 6.735, 13.012], [2.15, 0.203, 12.481], [0.662, 1.818, 6.9], [0.393, 9.435, 6.293], [3.767, 2.085, 8.36], [6.037, 2.273, 5.828], [2.039, 2.406, 6.324], [8.977, 3.139, 8.097], [6.831, 1.205, 8.426], [0.863, 10.496, 11.532], [0.237, 0.528, 5.994], [6.647, 10.227, 7.805], [4.456, 2.57, 5.687], [3.451, 2.866, 6.943], [8.847, 8.946, 11.814], [1.895, 8.942, 5.851], [1.256, 4.225, 12.129], [9.952, 2.892, 6.815], [6.951, 3.549, 5.317], [3.434, 4.455, 7.225], [9.718, 8.455, 5.699], [8.378, 7.651, 6.234], [4.436, 3.928, 9.918], [1.565, 3.546, 10.663], [3.227, 8.516, 6.706], [10.1, 9.846, 12.304], [0.15, 5.382, 11.931], [4.897, 10.383, 12.61], [3.613, 6.975, 6.378], [5.884, 4.296, 13.555], [6.15, 5.426, 10.872], [6.135, 9.835, 6.308], [8.882, 6.17, 10.163], [0.512, 7.299, 9.144], [9.106, 7.483, 12.447], [0.296, 9.447, 7.906], [5.799, 5.492, 6.683], [6.48, 5.326, 12.478], [1.386, 9.528, 10.342], [1.472, 0.057, 23.154], [5.306, 8.812, 22.674], [6.35, 7.06, 17.1], [0.103, 0.061, 24.626], [10.091, 9.978, 16.253], [9.308, 1.807, 24.254], [1.471, 7.057, 23.152], [9.308, 8.806, 24.256], [6.431, 1.668, 19.092], [4.218, 0.454, 16.352], [3.984, 0.098, 20.829], [9.05, 6.936, 20.702], [5.352, 7.06, 24.633], [10.232, 5.305, 20.529], [8.163, 0.057, 24.682], [5.102, 5.312, 20.543], [2.583, 1.807, 22.87], [2.44, 7.003, 19.445], [3.622, 1.935, 19.061], [6.182, 8.999, 18.901], [0.104, 7.06, 24.627], [8.163, 3.558, 24.681], [4.056, 8.806, 24.258], [6.72, 7.058, 23.159], [3.874, 7.068, 20.847], [0.056, 5.313, 22.669], [2.551, 0.243, 19.353], [7.831, 1.808, 22.87], [8.164, 5.084, 15.767], [9.132, 0.03, 20.797], [7.359, 7.064, 18.832], [1.471, 3.558, 23.153], [4.989, 8.829, 20.57], [8.163, 7.056, 24.683], [5.352, 0.059, 24.631], [7.832, 5.308, 22.869], [9.131, 1.389, 18.649], [5.106, 1.868, 20.587], [7.834, 8.807, 22.87], [5.352, 3.559, 24.633], [4.055, 5.307, 24.259], [1.113, 5.317, 19.045], [1.211, 3.566, 21.04], [4.056, 1.806, 24.259], [7.65, 0.007, 19.311], [6.39, 7.124, 20.78], [0.057, 8.812, 22.67], [5.305, 5.312, 22.675], [3.446, 8.834, 18.999], [0.103, 3.559, 24.625], [2.911, 3.558, 24.681], [6.35, 5.218, 18.976], [0.764, 8.271, 19.065], [10.285, 1.759, 20.506], [6.431, 3.554, 21.004], [6.721, 0.056, 23.159], [6.485, 10.48, 21.034], [8.767, 8.798, 18.871], [1.167, 7.004, 21.064], [2.911, 0.057, 24.681], [0.191, 1.418, 17.088], [0.056, 1.812, 22.668], [2.585, 8.808, 22.866], [1.226, 0.132, 20.884], [9.308, 5.307, 24.255], [6.72, 3.558, 23.159], [5.305, 1.813, 22.675], [2.479, 3.659, 19.464], [1.263, 10.342, 17.857], [2.91, 7.057, 24.68], [10.026, 8.65, 20.625], [2.583, 5.308, 22.868], [0.952, 3.237, 13.338], [1.748, 7.925, 16.64], [2.17, 4.118, 14.896], [5.358, 9.025, 16.686], [8.89, 5.49, 18.56], [3.825, 6.506, 13.107], [5.719, 4.829, 15.655], [0.285, 8.623, 17.234], [9.954, 3.502, 17.225], [3.611, 5.346, 18.988], [1.114, 2.083, 18.938], [4.063, 3.257, 15.952], [6.804, 2.892, 16.51], [7.189, 0.061, 16.941], [7.668, 3.468, 18.99], [9.644, 7.212, 16.893], [2.528, 5.039, 12.863], [3.087, 8.009, 13.317], [9.615, 5.223, 16.729], [9.129, 1.69, 15.587], [7.417, 1.39, 15.77], [1.884, 1.974, 16.032], [3.915, 3.622, 20.871], [9.225, 3.516, 20.513], [6.787, 0.968, 14.121], [3.85, 5.83, 14.869]]}, "structure_after_r2SCAN": {"cell_angstrom": [10.5, 10.5, 30.0], "elements": "O O Si Si O O O O O Si O O O Si Si Si O O Si O Si O O Si O Si O Si O O O O O O O Si Si O Si O Si Si Si O O O Si Si O Si O O O O Si O O Si O O O O O O Si O O O O O Si O Hf O O O O Hf Hf Hf O O O O O Hf O Hf O Hf O O O O Hf Hf O O Hf O O O Hf Hf Hf O O O O Hf O O Hf O O Hf Hf O O O O O O O O Hf O Hf O O O O Hf O O O Hf Hf O Hf O O Hf O O O Dy Dy O W Dy W O O O O O O Dy O O O W O W O O O O O", "tags": "01011100010100111110101100111011011000000010000101000001101110110101001122121222111121212111222212121112122211222112112212211112111212212221121211111111111111111111111111", "positions_angstrom": [[4.548, 9.423, 6.358], [9.835, 3.494, 9.418], [1.286, 8.733, 8.967], [0.574, 2.52, 9.835], [3.861, 1.384, 13.887], [3.716, 1.745, 11.128], [8.358, 1.677, 8.528], [8.595, 7.397, 7.822], [8.01, 4.345, 7.634], [4.739, 5.506, 10.118], [7.079, 8.586, 5.869], [0.242, 1.395, 10.93], [4.397, 6.359, 8.745], [4.321, 5.8, 7.249], [6.152, 9.857, 13.01], [3.607, 0.735, 12.399], [8.95, 8.714, 10.097], [8.132, 5.083, 12.465], [9.252, 5.946, 11.7], [0.946, 1.65, 8.51], [9.366, 7.381, 9.237], [2.76, 8.645, 8.28], [5.928, 1.528, 9.759], [3.518, 1.396, 15.507], [8.089, 6.135, 5.642], [7.242, 4.876, 6.289], [7.378, 9.365, 12.092], [4.48, 2.319, 9.809], [0.692, 5.051, 15.244], [6.336, 0.711, 5.386], [5.862, 9.021, 14.314], [3.878, 6.357, 11.188], [6.229, 2.314, 7.426], [5.788, 6.605, 13.019], [2.098, 0.167, 12.466], [0.662, 1.818, 6.9], [0.393, 9.435, 6.293], [3.767, 2.085, 8.36], [6.037, 2.273, 5.828], [2.039, 2.406, 6.324], [8.977, 3.139, 8.097], [6.831, 1.205, 8.426], [0.808, 10.503, 11.509], [0.237, 0.528, 5.994], [6.647, 10.227, 7.805], [4.456, 2.57, 5.687], [3.451, 2.866, 6.943], [8.87, 8.863, 11.72], [1.895, 8.942, 5.851], [1.347, 4.182, 11.993], [9.952, 2.892, 6.815], [6.951, 3.549, 5.317], [3.434, 4.455, 7.225], [9.718, 8.455, 5.699], [8.378, 7.651, 6.234], [4.445, 3.93, 9.933], [1.626, 3.573, 10.5], [3.227, 8.516, 6.706], [10.026, 9.859, 12.258], [0.187, 5.291, 11.897], [4.812, 10.164, 12.165], [3.613, 6.975, 6.378], [5.885, 4.147, 13.443], [6.209, 5.394, 10.822], [6.135, 9.835, 6.308], [8.911, 6.112, 10.12], [0.512, 7.299, 9.144], [9.194, 7.423, 12.378], [0.296, 9.447, 7.906], [5.799, 5.492, 6.683], [6.529, 5.199, 12.426], [1.362, 9.534, 10.337], [1.753, -0.361, 22.454], [5.588, 8.393, 21.975], [6.393, 6.731, 16.513], [0.385, -0.357, 23.927], [10.073, 9.687, 15.583], [9.59, 1.388, 23.555], [1.752, 6.639, 22.453], [9.59, 8.387, 23.557], [6.639, 1.27, 18.488], [3.884, 0.057, 16.349], [4.189, -0.343, 20.016], [9.383, 6.597, 20.169], [5.633, 6.642, 23.933], [10.468, 4.923, 19.869], [8.445, -0.362, 23.983], [5.364, 4.896, 19.813], [2.865, 1.389, 22.171], [2.668, 6.569, 18.727], [3.832, 1.571, 18.465], [6.385, 8.636, 18.263], [0.386, 6.642, 23.928], [8.445, 3.139, 23.982], [4.337, 8.387, 23.558], [7.002, 6.639, 22.459], [4.138, 6.66, 20.127], [0.338, 4.895, 21.97], [2.812, -0.158, 18.456], [8.113, 1.389, 22.171], [8.223, 4.775, 15.32], [9.39, -0.371, 20.14], [7.571, 6.726, 18.15], [1.752, 3.139, 22.454], [5.197, 8.42, 19.91], [8.444, 6.638, 23.984], [5.633, -0.359, 23.932], [8.114, 4.89, 22.17], [9.284, 1.034, 18.055], [5.298, 1.481, 19.92], [8.116, 8.388, 22.171], [5.634, 3.141, 23.933], [4.337, 4.888, 23.559], [1.344, 4.882, 18.352], [1.49, 3.144, 20.358], [4.338, 1.388, 23.56], [7.866, -0.38, 18.703], [6.665, 6.681, 20.04], [0.338, 8.393, 21.971], [5.587, 4.894, 21.976], [3.662, 8.364, 18.168], [0.385, 3.14, 23.926], [3.192, 3.14, 23.982], [6.541, 4.77, 18.149], [0.942, 7.671, 18.221], [10.568, 1.34, 19.843], [6.68, 3.187, 20.303], [7.002, -0.362, 22.46], [6.703, 10.048, 20.384], [8.944, 8.397, 18.267], [1.471, 6.623, 20.36], [3.193, -0.362, 23.982], [0.187, 1.06, 16.475], [0.338, 1.394, 21.969], [2.866, 8.389, 22.167], [1.497, -0.333, 20.123], [9.589, 4.889, 23.556], [7.001, 3.139, 22.459], [5.586, 1.394, 21.975], [2.715, 3.261, 18.767], [1.136, 9.922, 17.34], [3.192, 6.639, 23.981], [10.364, 8.276, 19.893], [2.865, 4.889, 22.169], [1.158, 3.056, 13.093], [1.706, 7.762, 15.597], [2.382, 3.854, 14.65], [5.287, 8.656, 16.281], [9.102, 5.177, 18.067], [3.921, 6.413, 13.091], [5.806, 4.644, 15.662], [0.335, 8.297, 16.464], [9.965, 3.154, 16.737], [3.866, 4.949, 18.253], [1.333, 1.691, 18.243], [4.057, 2.896, 15.932], [6.902, 2.595, 16.077], [7.277, -0.199, 16.341], [7.932, 3.046, 18.357], [9.63, 6.88, 16.287], [2.604, 4.998, 12.732], [3.257, 7.939, 13.369], [9.714, 4.891, 16.217], [9.193, 1.442, 14.96], [7.485, 1.157, 15.214], [1.882, 1.678, 15.558], [4.161, 3.269, 20.187], [9.504, 3.115, 19.87], [6.709, 0.86, 13.605], [3.926, 5.628, 14.82]]}, "notes_on_the_results": {"known_limit": "Where our DFT code holds a lanthanide's 4f shell in the core, it uses pslibrary's PAW files with an added f projector. That projector was set by agreement with VASP, so a repeat in VASP isn't wholly independent. "}, "run_times": ["melt and quench of 2 cells with the learned potential PET-MAD, 64 runs (170 atoms): 2,054 to 5,430 s each on 4 vCPUs (AMD EPYC, Intel Xeon).", "r²SCAN relaxation in our DFT code, 128 runs (170 atoms): 115 to 960 s each on 16 vCPUs (AMD EPYC, Intel Xeon).", "HSE06 single point in our DFT code, 4 runs (170 atoms): 704 to 1,156 s each on 16 vCPUs (AMD EPYC, Intel Xeon)."]}